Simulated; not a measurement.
{"material": "amorphous SiO₂/largely crystalline HfO₂ with an oxide layer of 50% Ce and 50% Po", "family": "dipole layers between amorphous silica and largely crystalline hafnia", "design": {"dopant": "Ce", "codopant": "Po", "share": 50}, "added_cations_1e14_per_cm2": {"Ce": 3.63, "Po": 3.63}, "method": "Learned potentials made this structure. NEP89 quenched the two films, and PET-MAD relaxed them, and then, with every mass set to 25 u, melted the middle of the stack at 5000 K, held it at 3200 K for 4.5 ps, cooled it to 1400 K in 9 ps and then to 100 K, and relaxed it. r²SCAN at 500 eV (PAW, Γ point, dipole correction) then relaxed it for up to 12 steps, towards 0.12 eV/Å. Atoms tagged 0 stayed where the potentials put them, and those tagged 2 moved as one body. The undoped stacks' and crystalline oxides' values were calculated beforehand in the DFT code, with the same PAW files. A threshold shift is the vacuum step of a blank, which is the same stack with a layer of HfO₂, less this stack's.", "check_against_measurements": "This method missed its check: for six elements, differences between mean shifts were 0.32 V off, where 0.25 was allowed and predicting no change gives 0.44. That supports a large change's direction, and not its size. The other quantities are unchecked. No measured shift was compared for Ce. No measured shift was compared for Po.", "limits": "There is no silicon channel, gate metal or fixed charge, and the layer was put at the interface by hand. The potentials have no explicit long-range electrostatics. PET-MAD's energies favour large dipoles more than r²SCAN's do, so it probably exaggerates differences between layers. The slab's free faces can set its gap. The melt's height is fixed by an assumed volume for each oxide, which the added thickness mostly repeats.", "note": "This is one small glass. Its step scatters from glass to glass by 0.6 to 1.2 V, depending on the layer, so only the mean of many is a prediction. A state's shares are as the DFT code divides it among the atoms, and another division would give other shares.", "zero_of_the_shifts": "The blank only adds HfO₂ to HfO₂, which should shift nothing, yet its vacuum step lies 0.26 ± 0.05 V from that of the stack with no layer, for an unknown cause. So the zero of these shifts is unsure by about that much, and those from the blank were mostly more negative than the measured ones.", "threshold_shift_of_all_cells_V": {"mean": -0.741, "standard_error": 0.06, "cells": 122, "mean_from_the_stack_with_no_layer": -0.474}, "r2SCAN": {"vacuum_step_hafnia_less_silica_eV": -1.646, "slab_gap_eV": 1.646, "highest_filled_state_shares": {"Si": 0.0, "O": 0.95, "Hf": 0.04, "Ce": 0.0, "Po": 0.0}, "lowest_empty_state_shares": {"Si": 0.0, "O": 0.05, "Hf": 0.0, "Ce": 0.95, "Po": 0.0}, "threshold_shift_V": -0.267, "largest_force_left_eV_per_angstrom": 0.1, "dopants": {"Ce": {"effective_coordination_number": 6.11, "oxygen_bond_angstrom": 2.285, "share_of_its_oxygens_on_Si": 0.26, "share_of_its_oxygens_on_Hf": 0.58}, "Po": {"effective_coordination_number": 4.28, "oxygen_bond_angstrom": 2.134, "share_of_its_oxygens_on_Si": 0.25, "share_of_its_oxygens_on_Hf": 0.5}}, "Si_O_Si_bridges": 42, "oxygens_on_one_Si": 12, "O_O_bonds": 0}, "structure_from_the_learned_potentials": {"cell_angstrom": [10.5, 10.5, 30.0], "elements": "Si Si O O O O Si Si O Si Si Si O O Si O O O O O Si Si Si O Si Si O O Si Si O Si O O O O O Si Si O O O O O O O O O O O Si O Si O O O Si O O O Si O O O O O O O O Si Si O O O O O O O O Hf Hf O Hf Hf O O Hf O O Hf Hf O O O Hf O O O O O O O Hf O O Hf Hf Hf Hf O O Hf Hf O O O Hf Hf O O O O O O Hf O O Hf Hf O O O O Hf O O Hf O O O Hf O Hf O Ce Ce O O O O Ce Po O O Po O O Ce O O Po Po O O O O O O", "tags": "010100010111011111010101011000001110111100011011101101011010000110011010122222112222222112211212121211111112222112212221112122121212211111221111111111111111111111111111", "positions_angstrom": [[0.085, 1.847, 6.491], [1.044, 8.217, 9.568], [5.733, 1.923, 9.153], [1.804, 3.037, 11.751], [9.48, 2.924, 5.86], [9.494, 8.159, 6.431], [8.336, 3.964, 6.486], [1.257, 8.005, 14.085], [6.788, 7.422, 6.201], [3.159, 3.845, 11.36], [6.982, 2.025, 10.255], [6.464, 0.046, 12.669], [6.843, 3.628, 5.912], [6.911, 5.559, 15.01], [5.726, 8.193, 11.081], [5.642, 7.761, 18.915], [6.307, 4.966, 12.516], [1.492, 2.442, 17.27], [8.656, 5.58, 6.382], [8.267, 5.735, 10.6], [0.212, 9.227, 6.782], [0.313, 2.415, 11.586], [4.4, 2.756, 8.758], [8.425, 0.712, 19.028], [8.275, 7.118, 6.863], [8.516, 7.205, 10.037], [1.707, 9.1, 10.738], [4.267, 8.167, 5.419], [3.259, 9.254, 6.17], [3.869, 7.798, 8.538], [1.657, 8.867, 6.058], [5.261, 3.991, 6.173], [8.55, 5.964, 17.017], [4.967, 7.163, 12.058], [0.495, 1.22, 15.049], [4.216, 2.88, 5.548], [5.481, 9.601, 11.809], [9.807, 2.331, 14.574], [7.738, 4.757, 11.775], [3.489, 3.536, 9.821], [1.594, 2.156, 5.942], [10.28, 0.24, 6.295], [2.362, 7.375, 8.966], [4.93, 8.086, 9.696], [2.593, 0.23, 12.668], [8.092, 7.309, 8.483], [8.297, 1.539, 9.438], [6.797, 1.2, 11.613], [7.376, 3.484, 10.825], [3.715, 9.208, 7.74], [5.779, 4.843, 14.035], [7.345, 8.063, 10.818], [5.203, 6.975, 6.098], [2.622, 7.495, 13.362], [8.313, 3.641, 8.067], [8.774, 4.992, 13.003], [1.312, 10.083, 11.958], [0.012, 2.103, 8.092], [10.148, 7.51, 10.135], [4.516, 6.73, 7.538], [3.172, 1.799, 6.219], [5.078, 5.465, 5.473], [3.427, 1.845, 7.83], [3.025, 5.412, 11.746], [10.086, 3.198, 10.344], [3.462, 0.288, 5.662], [4.916, 3.97, 7.785], [7.772, 9.683, 13.1], [10.08, 2.627, 13.002], [9.313, 2.744, 8.96], [3.724, 6.458, 12.794], [0.502, 9.185, 8.4], [0.348, 4.538, 18.597], [4.406, 4.285, 22.768], [1.929, 2.53, 24.526], [4.738, 6.035, 24.579], [9.988, 2.528, 24.58], [1.929, 6.032, 24.526], [5.799, 6.02, 20.705], [9.49, 6.093, 18.99], [3.295, 9.532, 23.053], [7.178, 9.534, 24.524], [5.883, 7.781, 24.154], [0.631, 4.277, 24.155], [4.405, 0.783, 22.769], [1.878, 7.783, 22.567], [0.63, 7.778, 24.154], [9.639, 3.74, 15.378], [5.719, 2.487, 20.754], [0.634, 0.778, 24.155], [8.546, 9.531, 23.052], [3.079, 4.345, 18.953], [3.1, 0.695, 18.9], [9.658, 0.779, 22.768], [4.314, 2.495, 19.287], [7.128, 7.778, 22.567], [7.539, 9.79, 16.261], [1.929, 9.53, 24.526], [0.293, 6.754, 14.437], [7.18, 6.034, 24.527], [5.69, 0.584, 13.986], [3.056, 9.54, 20.87], [7.0, 4.182, 20.51], [8.285, 4.175, 18.904], [8.218, 2.534, 20.991], [1.671, 7.75, 20.394], [1.632, 4.373, 20.391], [3.294, 6.034, 23.053], [5.88, 0.781, 24.155], [4.737, 9.531, 24.579], [7.176, 2.53, 24.524], [4.419, 9.5, 19.15], [9.085, 5.748, 14.824], [9.988, 6.029, 24.577], [1.878, 4.281, 22.569], [3.036, 6.016, 20.891], [8.545, 2.528, 23.054], [8.545, 6.029, 23.052], [4.735, 2.535, 24.581], [8.311, 9.474, 20.952], [2.947, 2.505, 20.865], [8.328, 6.075, 20.759], [9.656, 4.277, 22.769], [0.502, 6.032, 20.582], [3.295, 2.534, 23.052], [7.128, 0.78, 22.568], [3.129, 7.76, 18.964], [5.88, 4.282, 24.156], [9.574, 9.511, 19.344], [7.125, 4.283, 22.57], [7.203, 2.261, 17.014], [1.878, 0.784, 22.568], [9.656, 7.78, 22.765], [6.937, 7.789, 20.487], [0.519, 9.074, 13.022], [5.279, 5.973, 17.203], [6.995, 0.855, 20.446], [3.496, 0.716, 15.627], [4.406, 7.783, 22.766], [9.988, 9.529, 24.579], [1.709, 0.694, 20.39], [0.209, 7.807, 18.838], [4.443, 6.057, 19.214], [5.609, 4.186, 18.988], [3.729, 1.759, 13.642], [6.649, 4.195, 16.924], [0.427, 0.435, 18.662], [8.175, 7.952, 18.808], [5.813, 9.576, 20.623], [5.574, 3.438, 14.804], [5.809, 0.774, 16.399], [1.721, 0.273, 16.459], [4.345, 2.842, 17.154], [8.496, 1.366, 14.712], [9.892, 2.57, 18.459], [5.592, 0.867, 18.805], [0.502, 2.527, 20.216], [6.785, 7.657, 16.785], [1.477, 8.901, 15.425], [4.345, 3.131, 12.183], [8.946, 9.747, 14.734], [2.675, 3.936, 16.566], [5.059, 9.4, 17.102], [2.563, 3.22, 14.705], [8.254, 7.698, 15.015], [0.527, 9.513, 20.754], [4.372, 5.687, 14.075], [0.379, 0.793, 11.373]]}, "structure_after_r2SCAN": {"cell_angstrom": [10.5, 10.5, 30.0], "elements": "Si Si O O O O Si Si O Si Si Si O O Si O O O O O Si Si Si O Si Si O O Si Si O Si O O O O O Si Si O O O O O O O O O O O Si O Si O O O Si O O O Si O O O O O O O O Si Si O O O O O O O O Hf Hf O Hf Hf O O Hf O O Hf Hf O O O Hf O O O O O O O Hf O O Hf Hf Hf Hf O O Hf Hf O O O Hf Hf O O O O O O Hf O O Hf Hf O O O O Hf O O Hf O O O Hf O Hf O Ce Ce O O O O Ce Po O O Po O O Ce O O Po Po O O O O O O", "tags": "010100010111011111010101011000001110111100011011101101011010000110011010122222112222222112211212121211111112222112212221112122121212211111221111111111111111111111111111", "positions_angstrom": [[0.085, 1.847, 6.491], [1.036, 8.198, 9.551], [5.733, 1.923, 9.153], [1.842, 2.926, 11.72], [9.48, 2.924, 5.86], [9.494, 8.159, 6.431], [8.336, 3.964, 6.486], [1.262, 7.898, 14.086], [6.788, 7.422, 6.201], [3.171, 3.791, 11.365], [6.993, 1.987, 10.226], [6.512, -0.033, 12.614], [6.843, 3.628, 5.912], [6.96, 5.474, 14.986], [5.721, 8.146, 11.081], [5.807, 7.511, 18.858], [6.329, 4.935, 12.5], [1.661, 2.259, 17.277], [8.656, 5.58, 6.382], [8.289, 5.697, 10.586], [0.212, 9.227, 6.782], [0.326, 2.347, 11.606], [4.4, 2.756, 8.758], [8.585, 0.435, 18.942], [8.275, 7.118, 6.863], [8.516, 7.174, 10.027], [1.69, 9.068, 10.736], [4.267, 8.167, 5.419], [3.259, 9.254, 6.17], [3.869, 7.798, 8.538], [1.657, 8.867, 6.058], [5.261, 3.991, 6.173], [8.644, 5.8, 16.954], [4.98, 7.128, 12.089], [0.328, 1.066, 15.246], [4.216, 2.88, 5.548], [5.464, 9.575, 11.77], [9.758, 2.199, 14.585], [7.75, 4.709, 11.743], [3.5, 3.545, 9.82], [1.594, 2.156, 5.942], [10.28, 0.24, 6.295], [2.362, 7.375, 8.966], [4.913, 8.041, 9.712], [2.516, 0.119, 12.734], [8.092, 7.309, 8.483], [8.303, 1.517, 9.401], [6.854, 1.132, 11.577], [7.369, 3.442, 10.808], [3.715, 9.208, 7.74], [5.808, 4.78, 14.016], [7.333, 8.004, 10.821], [5.203, 6.975, 6.098], [2.652, 7.443, 13.381], [8.313, 3.641, 8.067], [8.805, 4.874, 12.961], [1.258, 9.997, 11.973], [0.012, 2.103, 8.092], [10.147, 7.485, 10.121], [4.516, 6.73, 7.538], [3.172, 1.799, 6.219], [5.078, 5.465, 5.473], [3.427, 1.845, 7.83], [3.024, 5.351, 11.777], [10.076, 3.138, 10.382], [3.462, 0.288, 5.662], [4.916, 3.97, 7.785], [7.769, 9.528, 13.033], [10.208, 2.576, 13.074], [9.313, 2.744, 8.96], [3.742, 6.398, 12.806], [0.502, 9.185, 8.4], [0.474, 4.283, 18.579], [4.608, 4.02, 22.682], [2.132, 2.264, 24.44], [4.941, 5.769, 24.494], [10.191, 2.262, 24.494], [2.132, 5.767, 24.44], [5.986, 5.768, 20.634], [9.664, 5.857, 18.914], [3.498, 9.266, 22.967], [7.381, 9.268, 24.438], [6.086, 7.515, 24.068], [0.834, 4.012, 24.069], [4.608, 0.517, 22.683], [2.081, 7.517, 22.481], [0.834, 7.513, 24.068], [9.515, 3.583, 15.416], [5.922, 2.229, 20.687], [0.837, 0.512, 24.07], [8.749, 9.265, 22.966], [3.234, 4.1, 18.888], [3.245, 0.43, 18.78], [9.861, 0.514, 22.682], [4.497, 2.247, 19.221], [7.331, 7.513, 22.481], [7.603, 9.628, 16.189], [2.132, 9.265, 24.44], [0.357, 6.597, 14.412], [7.382, 5.768, 24.441], [5.744, 0.495, 13.94], [3.238, 9.291, 20.779], [7.163, 3.941, 20.427], [8.425, 3.95, 18.799], [8.451, 2.283, 20.839], [1.85, 7.49, 20.328], [1.791, 4.126, 20.326], [3.497, 5.769, 22.967], [6.084, 0.515, 24.069], [4.94, 9.266, 24.494], [7.379, 2.265, 24.438], [4.579, 9.234, 19.083], [9.141, 5.62, 14.775], [10.192, 5.763, 24.492], [2.081, 4.016, 22.484], [3.211, 5.757, 20.815], [8.748, 2.263, 22.968], [8.748, 5.764, 22.966], [4.938, 2.269, 24.495], [8.5, 9.21, 20.873], [3.144, 2.228, 20.777], [8.516, 5.822, 20.668], [9.858, 4.011, 22.683], [0.675, 5.794, 20.538], [3.498, 2.268, 22.966], [7.331, 0.515, 22.482], [3.294, 7.496, 18.892], [6.083, 4.017, 24.07], [9.76, 9.242, 19.274], [7.328, 4.017, 22.484], [7.275, 2.012, 16.958], [2.081, 0.518, 22.482], [9.859, 7.514, 22.68], [7.12, 7.539, 20.413], [0.482, 8.944, 13.014], [5.386, 5.724, 17.157], [7.153, 0.576, 20.364], [3.576, 0.56, 15.545], [4.61, 7.518, 22.68], [10.191, 9.263, 24.493], [1.886, 0.438, 20.306], [0.39, 7.544, 18.762], [4.617, 5.801, 19.147], [5.766, 3.933, 18.931], [3.763, 1.634, 13.564], [6.786, 3.959, 16.819], [0.587, 0.179, 18.578], [8.339, 7.731, 18.724], [5.99, 9.313, 20.556], [5.616, 3.363, 14.77], [5.846, 0.544, 16.305], [1.807, 0.174, 16.47], [4.491, 2.607, 17.091], [8.447, 1.228, 14.511], [9.939, 2.326, 18.556], [5.734, 0.598, 18.757], [0.673, 2.26, 20.209], [6.91, 7.466, 16.728], [1.416, 8.806, 15.421], [4.369, 3.082, 12.172], [8.959, 9.645, 14.632], [2.838, 3.714, 16.528], [5.163, 9.13, 17.032], [2.567, 3.038, 14.686], [8.349, 7.561, 14.945], [0.706, 9.256, 20.684], [4.391, 5.605, 14.076], [0.324, 0.718, 11.415]]}, "run_times": ["melt and quench of 2 cells with the learned potential PET-MAD, 64 runs (168 atoms): 2,161 to 6,933 s each on 4 vCPUs (AMD EPYC, Intel Xeon).", "r²SCAN relaxation, 127 runs (168 atoms): 713 to 6,654 s each on 16 vCPUs (AMD EPYC, Intel Xeon).", "HSE06 single point, 4 runs (168 atoms): 959 to 1,657 s each on 16 vCPUs (AMD EPYC, Intel Xeon).", "r²SCAN relaxation, with no result as it passed its time limit: 21,604 s on 16 vCPUs (Intel Xeon)."]}